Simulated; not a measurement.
{"film": "amorphous In–Ga–Zn oxide (In:Ga:Zn = 1:3:6)", "defect": "one added H", "method": "Plane-wave PAW DFT in VASP 6.6.1, with the potentials In_d, Ga_d_GW, Zn, O and H, at 450 eV, in a periodic amorphous cell of about 72 metal atoms, made self-consistent at the one k-point (¼, ¼, ¼). Each run begins with a rough one in PBEsol, which in a charged cell gives a BRMIX warning, as it starts from neutral atoms. Every run is a single point at a structure that r²SCAN relaxed in our DFT code, in a cell that a learned potential had quenched. A defect's structure is a minimum from a search about one site. It needn't be the lowest there, nor its charge the stable one. The cell has one defect for about 100 O, and a uniform background cancels any charge. Its O are matched to the perfect film's by the least movement, which also names any vacant site, and a distance from the defect is from the nearest of that site and its H. r²SCAN and LAK are meta-GGAs, and HSE06 is a screened hybrid. A hyperfine coupling, as ESR or ENDOR sees it, is between the cell's one unpaired electron and a nucleus, with the atoms at rest, scalar relativity and no spin–orbit coupling. It has an isotropic (Fermi contact) part and a dipolar one, and its principal values include both. The core's polarisation is included for O, and left out for the metals. The nuclear g-factors are 5.586 for ¹H, −0.758 for ¹⁷O, 1.231 for ¹¹⁵In, 1.344 for ⁶⁹Ga and 0.350 for ⁶⁷Zn, from PySCF's table. An atom's spin is that within its own sphere, so the atoms' spins add up to less than one, and H's small sphere holds only about 37% of a neutral H atom's. The spread is the share of the atoms over which the spin lies, by the participation ratio of their spins' sizes. The pattern's standard deviation is that in field of all the ESR lines together, resolved splittings included, from the couplings of all the cell's In, Ga and H, taken as those isotopes, over all directions, at a g of 2 and in a much greater field. It isn't one line's width, and where one nucleus gives most of it, ESR may see separate lines. In, Ga and Zn count as bonded to O within 2.65, 2.35 and 2.5 Å, and to H within 2.45, 2.2 and 2.25, and H to O within 1.3.", "film's_making": "The film is modelled by 8 cubic, periodic and stoichiometric cells of 154 atoms, with no surface and no hydrogen of their own. A learned potential cooled each from a melt, at 10 K/ps from 1,900 to 700 K, at no pressure. r²SCAN relaxed the cells to zero pressure, though a cube keeps a shear stress of about 1 GPa, and aged them: it put a vacancy (neutral, and +2) or a proton at each O, or a hydride beside each metal atom, relaxed, undid that and relaxed again, and kept any form that was over 0.04 eV lower with no O–O or metal–metal bond. A wider search can still find lower ones. A sputtered or ALD film isn't made so, and its structure may differ.", "known_errors": "Such a form is almost never the stable one, and many sites have none. Of about 2,100, 99% lay over the mean of the two neighbouring charges in HSE06, and a neutral H atom by 1.7 to 3.2 eV. In eight small radicals in r²SCAN, each element's largest principal values were on average within 3% of those of PySCF with all electrons. In another, whose spin lies in a p orbital of O, r²SCAN's isotropic part there was 50% too large, and HSE06's 4%. At a Zn with spin in its d shell, the core's term that is left out can exceed the isotropic coupling. In six defects' cells in r²SCAN, four k-points moved the largest isotropic coupling by at most 3%, though in three the gap closed, so a larger cell, which wasn't tried, might not hold the electron so. LAK's and HSE06's values are at r²SCAN's structure, and would differ at their own. No second code has repeated a film.", "lab_check": "Against the largest principal values at ten nuclei, of interstitial Zn in ZnSe, H in CaF₂, muonium in MgO and the radicals ZnH, GaO and InO, HSE06's median miss was 5%, with eight within 30%, which passes our bars of 15% and three quarters. r²SCAN's was 5%, and LAK's 6%. But the only Ga and In among them, in GaO and InO, were 46 and 68% too small in HSE06, 30 and 44% in r²SCAN, and 10 and 12% in LAK. We found no measured coupling of a vacancy, or in a film.", "series": "Hyperfine couplings: added H atoms in amorphous In–Ga–Zn oxide (In:Ga:Zn = 1:3:6)", "cell": {"name": "cell 8, site 78", "atoms_with_no_defect": "In7 Ga21 Zn42 O84", "side_Å": 12.48, "film's_density_g/cm³": 5.44}, "charge": "0", "hydrogen_is": "H on metal", "about_this_form": ["This form is a minimum in r²SCAN, but not in HSE06. Relaxing it in HSE06 in our DFT code led to another structure, with a move of 1.7 Å and a formation energy about 2.6 eV lower, whose highest electron lies in the conduction band. All values here, HSE06's included, are at r²SCAN's structure."], "electrons": "one fewer than O²⁻, OH⁻, H⁻ and H₂ need, as with a neutral H atom or a hole on O", "energy_over_the_mean_of_the_two_neighbouring_charges'_forms_(at_−1,_the_one_that_was_searched_as_H⁻_on_metal)_in_HSE06_in_dft,_which_is_positive_if_this_form_is_never_the_stable_one_eV": 2.45, "spin's_spread": {"r²SCAN": 0.053, "LAK": 0.052, "HSE06": 0.033}, "atom_with_the_most_spin_in_its_sphere": {"r²SCAN": "O 149", "LAK": "O 149", "HSE06": "O 149"}, "nuclei,_which_are_any_H_and_the_atoms_with_the_most_spin_or_contact_density": [{"nucleus": "¹H of atom 154", "neighbours_(and_how_many_O_each_metal_has)": "Zn at 1.70 Å (4 O), Zn at 1.70 Å (4 O); nearest O at 2.38 and 2.62 Å", "spin_in_s,_p_and_d": {"r²SCAN": "0.078 0.000 0.000", "LAK": "0.076 0.000 0.000", "HSE06": "0.099 0.000 0.000"}, "isotropic_coupling_MHz": {"HSE06": 379}, "principal_values_MHz": {"HSE06": [376, 379, 381]}}, {"nucleus": "¹⁷O of atom 149", "neighbours_(and_how_many_O_each_metal_has)": "Zn at 1.94 Å (4 O), Zn at 2.00 Å (4 O), Zn at 2.02 Å (4 O), Zn at 2.15 Å (5 O)", "from_the_defect_Å": 2.38, "in_the_perfect_film": "Zn at 1.84 Å (4 O), Zn at 1.87 Å (5 O), Zn at 1.93 Å (5 O)", "moved_from_there_Å": 2.0, "spin_in_s,_p_and_d": {"r²SCAN": "0.006 0.252 0.000", "LAK": "0.006 0.259 0.000", "HSE06": "0.007 0.346 0.000"}, "isotropic_coupling_MHz": {"HSE06": -32}, "principal_values_MHz": {"HSE06": [33, 33, -162]}}, {"nucleus": "¹⁷O of atom 105", "neighbours_(and_how_many_O_each_metal_has)": "Zn at 1.91 Å (4 O), Zn at 1.95 Å (4 O), Zn at 2.08 Å (5 O), In at 2.15 Å (5 O)", "from_the_defect_Å": 4.81, "in_the_perfect_film": "Zn at 1.85 Å (3 O), Zn at 2.03 Å (4 O), Zn at 2.07 Å (4 O), In at 2.18 Å (5 O)", "moved_from_there_Å": 0.23, "spin_in_s,_p_and_d": {"r²SCAN": "0.002 0.088 0.000", "LAK": "0.003 0.091 0.000", "HSE06": "0.003 0.091 0.000"}, "isotropic_coupling_MHz": {"HSE06": -14.6}, "principal_values_MHz": {"HSE06": [2.7, 2.9, -49.3]}}, {"nucleus": "⁶⁷Zn of atom 31", "neighbours": "O at 1.93, 1.99, 2.00 and 2.24 Å; H at 1.70 Å; nearest metal Zn at 2.78 Å", "from_the_defect_Å": 1.7, "in_the_perfect_film": "O at 1.84, 1.87, 2.02 and 2.24 Å; nearest metal Ga at 2.95 Å", "moved_from_there_Å": 0.37, "spin_in_s,_p_and_d": {"r²SCAN": "-0.012 -0.008 0.080", "LAK": "-0.013 -0.010 0.084", "HSE06": "-0.015 -0.010 0.070"}, "isotropic_coupling_MHz": {"HSE06": -66.1}, "principal_values_MHz": {"HSE06": [-55.7, -62.0, -80.6]}}, {"nucleus": "⁶⁷Zn of atom 35", "neighbours": "O at 1.96, 2.04, 2.12 and 2.19 Å; H at 1.70 Å; nearest metal Zn at 2.86 Å", "from_the_defect_Å": 1.7, "in_the_perfect_film": "O at 1.87, 1.95, 2.06, 2.21 and 2.41 Å; nearest metal Zn at 2.86 Å", "moved_from_there_Å": 0.07, "spin_in_s,_p_and_d": {"r²SCAN": "0.008 0.011 0.023", "LAK": "0.008 0.011 0.023", "HSE06": "0.009 0.013 0.020"}, "isotropic_coupling_MHz": {"HSE06": 36.2}, "principal_values_MHz": {"HSE06": [30.0, 33.1, 45.5]}}, {"nucleus": "⁶⁷Zn of atom 69", "neighbours": "O at 1.91, 1.94, 1.96 and 2.02 Å; nearest metal Zn at 2.91 Å", "from_the_defect_Å": 3.95, "in_the_perfect_film": "O at 1.85, 1.88 and 1.90 Å; nearest metal Zn at 3.00 Å", "moved_from_there_Å": 0.41, "spin_in_s,_p_and_d": {"r²SCAN": "-0.004 0.000 0.019", "LAK": "-0.004 0.000 0.019", "HSE06": "-0.005 -0.001 0.014"}, "isotropic_coupling_MHz": {"HSE06": -20.5}, "principal_values_MHz": {"HSE06": [-16.9, -20.5, -24.0]}}, {"nucleus": "⁶⁷Zn of atom 59", "neighbours": "O at 1.97, 2.00, 2.05, 2.08 and 2.15 Å; nearest metal Zn at 2.78 Å", "from_the_defect_Å": 4.03, "in_the_perfect_film": "O at 1.90, 1.92, 2.03 and 2.07 Å; nearest metal In at 3.07 Å", "moved_from_there_Å": 0.2, "spin_in_s,_p_and_d": {"r²SCAN": "-0.004 -0.003 0.014", "LAK": "-0.004 -0.003 0.013", "HSE06": "-0.005 -0.003 0.012"}, "isotropic_coupling_MHz": {"HSE06": -22.4}, "principal_values_MHz": {"HSE06": [-20.6, -21.4, -25.2]}}], "ESR_pattern's_standard_deviation_mT": {"whole": {"r²SCAN": 6.3, "LAK": 6.5, "HSE06": 7.3}, "without_the_nucleus_that_adds_most": {"r²SCAN": 3.2, "LAK": 3.8, "HSE06": 2.8}}, "run_times": ["r²SCAN single point with spin, and hyperfine couplings, in VASP (155 atoms): 2,089 s on 16 vCPUs (AMD EPYC).", "LAK single point with spin, and hyperfine couplings, in VASP (155 atoms): 2,332 s on 16 vCPUs (AMD EPYC).", "HSE06 single point with spin, and hyperfine couplings, in VASP (155 atoms): 4,167 s on 32 vCPUs (AMD EPYC)."]}